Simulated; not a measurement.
{"formula": "GaS", "space_group": "R3m", "property": "refractive index and optical absorption", "method": {"name": "r²SCAN+rVV10 by independent particles, moved to HSE06's gap, without excitons, local fields, phonons or spin–orbit coupling", "program": "dft", "known_error": "In our tests on 54 crystals with direct gaps over 1.2 eV, it missed the refractive index measured below the gap by 3% on average, while Abbe numbers were about a quarter too high, and absorption near the edge was often only half the measured."}, "notes": ["Local fields would lower the index and the absorption most for light polarised perpendicular to its layers. In our tests on four layered semiconductors, that index less the one within the layers was 0.2 to 0.6 too high, so a large birefringence may be half the real one, and a small one many times too small or of the wrong sign.", "The onsets share the error of HSE06's gap. In our tests on 150 semiconductors to which it gave 1 to 4 eV, HSE06 missed the measured gap by 0.3 eV on average, and was up to about 1 eV too narrow in ionic ones.", "Coordinates of k are in the reciprocal axes of the conventional cell.", "The remaining notes are on the crystal's structure and ground state.", "The gap in r²SCAN+rVV10 is typically 20 to 30% too narrow, by our tests."], "values": {"refractive_index_at_long_wavelengths": 2.49, "electronic_permittivity": 6.2, "refractive_index_at_589_nm": 2.63, "refractive_index_at_589_nm_by_polarisation": {"across c": 2.64, "along c": 2.62}, "birefringence_at_long_wavelengths": 0.047, "birefringence_at_589_nm": 0.02, "abbe_number": null, "onset_of_direct_absorption_at_1_per_μm_eV": 2.92, "onset_above_band_gap_eV": 0.58, "onset_of_direct_absorption_at_10_per_μm_eV": 3.98, "direct_absorption_at_589_nm_per_μm": 0, "efficiency_of_an_ideal_solar_cell_0.5_μm_thick_by_direct_absorption_percent": 4.5}, "measured": ["Measured on GaS (P63/mmc): electronic permittivity 7.2 (in the basal plane, at 295 K, by far-infrared transmission, on a single crystal).", "Measured on GaS (hexagonal, P63/mmc): electronic permittivity 6.7 (in the basal plane).", "Measured on GaS (P63/mmc): refractive index 2.715 (at 633 nm).", "Measured on GaS (beta, hexagonal layered, P63/mmc): refractive index 2.79 (single crystal, at 570 nm, in the basal plane, 300 K, optical transmission and reflection).", "Measured on GaS (beta, hexagonal layered, P63/mmc): refractive index 2.65 (single crystal, at 1000 nm, in the basal plane, 300 K, optical transmission and reflection)."], "structure": {"cell": {"a": 3.58, "c": 23.282}, "sites": [["Ga", "3a", 0, 0, 0], ["Ga", "3a", 0, 0, 0.1047], ["S", "3a", 0, 0, 0.2874], ["S", "3a", 0, 0, 0.484]], "relaxed_in": "r²SCAN+rVV10", "starting_structure": "a calculated one from the Alexandria database"}, "ground_state": {"method": "r²SCAN+rVV10", "program": "dft", "energy_above_hull_meV_per_atom": 0, "magnetic_order": "none"}, "notes_on_the_results": {"notes": ["Every transition is moved up by 0.52 eV, which makes the least direct gap 2.73 eV, as in HSE06. The band gap in HSE06 is 2.34 eV, and without phonons nothing is absorbed between the two.", "The transition across r²SCAN+rVV10's least direct gap, at the zone-boundary point k = (0, 0, 1.5), is allowed: its Kane energy 2|p|²/m is 2.63 eV, as a mean over polarisations (0.00 across c and 7.9 along c).", "Some polarisation reaches 1 per μm at 2.75 eV, and at 3.82 eV all of them do, a spread of 1.07 eV. By axis, it is first reached at 3.82 eV across c and 2.75 eV along c.", "Up to 10 eV, the mean ε₂, smoothed, has peaks of 9.6 at 4.8 eV, 16 at 6.2 eV and 8.6 at 8.3 eV.", "The mean index rises by 0.1181 from 656 to 486 nm, for an Abbe number of 13.8, which doesn't count, since the crystal absorbs at or near those wavelengths.", "Sunlight (AM1.5G) offers 8.3 mA/cm² above the band gap of 2.34 eV, of which a film 500 nm thick on a mirror, with no reflection at its front, absorbs 2.5 by direct transitions. With only the radiative loss of a perfect absorber with that gap, a film's efficiency would be 4.5%. With so indirect a gap a real film also absorbs with a phonon's help, as silicon does, and could be far more efficient."]}, "run_times": {"this_property": ["HSE06 single point with band energies (4 atoms, 100 k-points, bands at 2 k-points): 11 s on 16 vCPUs (AMD EPYC).", "r²SCAN+rVV10 single point with independent-particle optics, 2 runs (4 atoms, 242 k-points): 12 s (1 k-point for the optics, 8 empty bands) and 93 s (18 empty bands) on 4 vCPUs (AMD EPYC).", "Together these used 9.9 vCPU-minutes."]}}